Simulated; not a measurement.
{"formula": "TlI", "space_group": "Pm-3m", "property": "relaxed structure and ground state", "method": {"name": "rVV10", "program": "VASP 6.6.1", "in_general": "The crystal is relaxed with density functional theory in VASP, a plane-wave PAW code, using rVV10, a nonlocal van der Waals functional, with spin. DFT starts from a learned potential's guess (PET-MAD or PET-OMat) where that lies near the starting structure, and from the starting structure too where the guess goes far. A few collinear magnetic orders are tried wherever a moment survives, and the relaxation keeps the starting symmetry unless such an order lowers it. All this is at 0 K, for perfectly ordered crystals, without zero-point energy, spin–orbit coupling or a Hubbard U. VASP gives the energies, forces and stresses, and our own optimiser moves the atoms and the cell, with the stress corrected for the finite cutoff.", "caveats": ["Spin–orbit coupling, which is left out, may narrow this gap. In our tests on 202 insulators with thallium, pooled over methods from PBE and r²SCAN to hybrids and G₀W₀, it took 0.15 eV off the gap in the median, and up to 1.0."]}, "structure": {"cell": {"a": 4.241}, "sites": [["Tl", "1a", 0, 0, 0], ["I", "1b", 0.5, 0.5, 0.5]], "relaxed_in": "rVV10", "starting_structure": "a calculated one from the Materials Project", "before_relaxation": {"space_group": "Pm-3m", "cell": {"a": 4.238}, "sites": [["Tl", "1a", 0, 0, 0], ["I", "1b", 0.5, 0.5, 0.5]]}}, "values": {"volume_Å3_per_atom": 38.13, "density_g_per_cm3": 7.21, "formation_energy_eV_per_atom": -0.636, "band_gap_eV": 1.57, "least_direct_gap_eV": 1.89, "magnetic_order": "none"}, "notes_on_the_results": {"notes": ["Relaxed TlI: space group Pm-3m, 2 atoms in the primitive cell, 38.13 Å³ per atom, 7.21 g/cm³", "Neighbours: Tl has 8 I at 3.67 Å [TlI₈ cube]. I has 8 Tl at 3.67 Å.", "Formation energy: −0.636 eV per atom, from hcp Tl (space group P6_3/mmc) and solid I₂ (space group Cmce).", "Magnetism: no moments survive from a start with parallel spins.", "Band gap (rVV10): 1.57 eV, indirect, from a point near k = (0.17, 0.17, 0.17) to R. The least direct gap is 1.89 eV, at X. Spin–orbit coupling, which is left out, may narrow this gap. In our tests on 202 insulators with thallium, pooled over methods from PBE and r²SCAN to hybrids and G₀W₀, it took 0.15 eV off the gap in the median, and up to 1.0. Here k is in the reciprocal axes of the conventional cell."]}, "run_times": {"this_calculation": ["VASP, rVV10 single point (2 atoms, 54 k-points, spin-polarised, light settings): 11 s on 16 vCPUs (Intel Xeon).", "The learned potential PET-OMat, finite-difference Hessian to precondition DFT's relaxation, 2 runs (2 atoms): 7 to 9 s each on 4 vCPUs (AMD EPYC).", "VASP, rVV10 relaxation, 2 runs (2 atoms): 27 s (54 k-points, 4 steps) and 32 s (256 k-points, 3 steps) on 16 vCPUs.", "VASP, rVV10 single point with band energies (2 atoms, 108 k-points, bands at 95 k-points): 19 s on 16 vCPUs (AMD EPYC).", "Together these used 25 vCPU-minutes."]}}